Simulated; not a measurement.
{"formula": "BaV6O11", "space_group": "Cmcm", "property": "band gap", "method": {"name": "HSE06, without phonons or spin–orbit coupling", "program": "dft", "known_error": "In our tests on seven magnetic oxides of Ti or V, HSE06's gap was 0.9 to 2.2 eV wider than the measured one."}, "notes": ["HSE06's band edges were sought on its k-mesh, at points where the ground state's bands lie at or near their edges, and where its own levels pointed to a narrower gap. So a place that symmetry doesn't fix is usually taken from those bands, and is only rough.", "HSE06 can hold up moments and open a false gap in a compound that is really a metal, as many with one d electron or a mixed valence are.", "Coordinates of k are in the reciprocal axes of the conventional cell.", "The remaining notes are on the crystal's structure and ground state.", "r²SCAN+U can choose the wrong magnetic order, or give one to a crystal that really has none.", "With a U, an order of the d orbitals can distort a crystal far more than it really does."], "structure": {"cell": {"a": 5.801, "b": 10.159, "c": 13.315}, "sites": [["Ba", "4c", 0, 0.1692, 0.25], ["V", "4a", 0, 0, 0], ["V", "4c", 0, 0.8341, 0.25], ["V", "8d", 0.25, 0.25, 0], ["V", "8f", 0, 0.4965, 0.6469], ["O", "4c", 0, 0.6529, 0.25], ["O", "8f", 0, 0.1716, 0.5847], ["O", "8f", 0, 0.3262, 0.0765], ["O", "8g", 0.2212, 0.4279, 0.25], ["O", "16h", 0.2429, 0.0885, 0.0783]], "relaxed_in": "r²SCAN+U (U = 1 eV on V)", "starting_structure": "a calculated one from the Materials Project"}, "values": {"band_gap_eV": 1.42, "gap_type": "direct", "valence_top_at": "near k = (0.21, 1, 0)", "conduction_bottom_at": "near k = (0.21, 1, 0)", "least_direct_gap_eV": 1.42, "sizes_of_the_largest_moments_within_atomic_spheres_μB": {"V": 1.5}}, "ground_state": {"method": "r²SCAN+U", "program": "dft", "energy_above_hull_meV_per_atom": 10, "band_gap_eV": 0.37, "magnetic_order": "ferromagnetic"}, "notes_on_the_results": {"notes": ["Both edges belong to the majority spin.", "The valence bands are as high at the zone-boundary point k = (0, 1, 0), to within 0.01 eV.", "The remaining notes are on the crystal's structure and ground state.", "The crystal's relaxation began in space group P6_3/mmc with 36 atoms in the primitive cell, and didn't keep that symmetry."]}, "run_times": {"this_property": ["HSE06 single point with band energies (36 atoms, 24 k-points, bands at 1 k-point, spin-polarised): 6.7 min on 16 vCPUs (AMD EPYC)."]}}